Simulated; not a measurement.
{"formula": "CaMg2Pd", "space_group": "Cmcm", "property": "relaxed structure and formation energy", "method": {"name": "r²SCAN", "program": "dft", "known_error": "On alloys and other crystals with few anions or none in our tests, it missed measured formation enthalpies by 0.05 eV per atom and volumes by 1.5% on average. Its competing phases and elements may have used any of our builds. Put on one zero, their energies agreed within 0.13 meV per atom in nine of ten, but about one magnetic run in fifty ended in another state."}, "notes": ["A learned potential took the relaxation's first steps, and DFT finished it. No distortion of lower symmetry was looked for, except any that an order of spins or orbitals brings, so the crystal may be unstable against one.", "The hull is built from a list of measured and predicted phases of these elements, in the same method. Most of those were relaxed by a learned potential and then loosely by DFT, which in a few left the potential's cell as it was.", "In our tests the cohesive energies of 22 transition metals missed by 0.4 eV per atom on average, and a compound carries its elements' errors in proportion.", "The states at the Fermi level are averaged over about 0.1 eV.", "The formation energy is relative to fcc Ca, hcp Mg and fcc Pd (ferromagnetic in r²SCAN, unlike the real metal; the moments lower that metal by about 10 meV per Pd atom).", "Our list of phases has no other structure of this formula, so none was compared."], "values": {"formation_energy_eV_per_atom": -0.476, "energy_above_hull_meV_per_atom": 0, "cohesive_energy_eV_per_atom": 2.88, "band_gap_eV": 0.0, "states_at_fermi_level_per_eV_per_atom": 0.54, "unenhanced_sommerfeld_coefficient_mJ_per_K2_per_mol_of_atoms": 1.28, "density_g_per_cm3": 3.51, "volume_Å3_per_atom": 23.07, "magnetic_order": "none", "dimensions_of_bonding": 3, "is_polar": false, "nearest_neighbours_Å": {"Mg–Pd": 2.76, "Ca–Pd": 3.05}, "neighbours": {"Ca": "3 Pd (1 at 3.05 and 2 at 3.11 Å) and 10 Mg (2 at 3.42, 4 at 3.46 and 4 at 3.49 Å)", "Mg": "3 Pd (2 at 2.76 and 1 at 2.79 Å), 4 Mg (2 at 3.06, 1 at 3.13 and 1 at 3.46 Å) and 5 Ca (1 at 3.42, 2 at 3.46 and 2 at 3.49 Å)", "Pd": "6 Mg (4 at 2.76 and 2 at 2.79 Å) and 3 Ca (1 at 3.05 and 2 at 3.11 Å)"}, "lowest_mixture_of_other_formulas": [{"formula": "CaMgPd", "space_group": "Pnma", "share_of_atoms": 0.591, "formation_energy_eV_per_atom": -0.6, "structure_is_from": "the Materials Project"}, {"formula": "Mg26Pd7", "space_group": "Fm-3", "share_of_atoms": 0.25, "formation_energy_eV_per_atom": -0.366, "structure_is_by_analogy": true}, {"formula": "CaMg2", "space_group": "P6_3/mmc", "share_of_atoms": 0.159, "formation_energy_eV_per_atom": -0.131, "structure_is_from": "the Materials Project"}], "energy_above_that_mixture_meV_per_atom": -10}, "structure": {"cell": {"a": 4.258, "b": 10.631, "c": 8.154}, "sites": [["Ca", "4c", 0, 0.0572, 0.25], ["Mg", "8f", 0, 0.3434, 0.0579], ["Pd", "4c", 0, 0.7701, 0.25]], "relaxed_in": "r²SCAN", "before_relaxation": {"source": "a calculated one, made by putting other elements into a structure from the Materials Project or the Crystallography Open Database and relaxing it with the learned potential PET-OMat", "space_group": "Cmcm", "cell": {"a": 4.278, "b": 10.724, "c": 8.149}, "sites": [["Ca", "4c", 0, 0.058, 0.25], ["Mg", "8f", 0, 0.3447, 0.0573], ["Pd", "4c", 0, 0.7704, 0.25]]}}, "notes_on_the_results": {"notes": ["The relaxed crystal is itself among the listed phases, one built by analogy with a form of SrMg₂Pd.", "No moments survive from a start with parallel spins."]}, "run_times": {"relaxation_and_ground_state": ["The learned potential PET-MAD, first guess at the structure, which DFT may not use (8 atoms): 15 s on 4 vCPUs (AMD EPYC).", "r²SCAN single point, 4 runs (8 atoms): from 10 s (72 k-points, spin-polarised) to 16 s (240 k-points, spin-polarised, light settings) on 4 vCPUs (Intel Xeon 6975P-C), summing to 47 s.", "r²SCAN relaxation, 2 runs (8 atoms, 5 steps): 17 s (480 k-points) and 21 s (240 k-points) on 4 vCPUs.", "r²SCAN single point with band energies (8 atoms, 240 k-points, bands at 204 k-points): 24 s on 4 vCPUs (Intel Xeon 6975P-C).", "Together these used 8.3 vCPU-minutes."]}}